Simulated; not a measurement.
{"formula": "MnPd6In3", "space_group": "P2_1/m", "property": "orbital make-up of the electronic states", "method": {"name": "r²SCAN, with Löwdin's projections of the states", "program": "our DFT code", "known_error": "In our tests on 61 crystals, our DFT code and VASP agreed within 0.05 eV on a centre and 1 point on a share nine times in ten, but another choice of orbitals often changes a share by 10 to 60% of itself, and typically moves a centre by 0.1 eV, or by 0.3 for an early metal's d and 0.7 for a metal's p."}, "notes": ["Our DFT code projects the states on free atoms' orbitals, made orthogonal by Löwdin's method, and our own script averages over energy, so counts and shares are approximate.", "A shell's centre is the mean energy of the middle 80% of its filled states, over all its element's atoms, and its marks are the means around their 10% and 90% points. Its count includes its share of the bonds, so a formally empty shell has one too.", "Energies are from the Fermi level, and states are counted down to −12 eV, or −17 for In 5s and In 5p. A shell may have gaps between its marks, so its centre is a mean and needn't be a level. Weight in a distant band can pull a mark far out, and the centre too.", "Densities of states are of both spins, and are converged to about 5%, except beside narrow peaks and in dips. Those at the Fermi level are averaged over about 0.1 eV, so beside a steep edge they take in its tail.", "The rest of the states lies in shells that aren't named, such as most elements' outer s, or in no orbital, as between the atoms. Most metals' empty p shells aren't projected on, so their neighbours' counts and shares take in part of that weight.", "These states are calculated without spin–orbit coupling, which would split In 5p.", "The remaining notes are on the crystal's structure and ground state.", "A non-collinear magnetic order, of which none was calculated, may be lower.", "r²SCAN can give a metal moments that are too large, or that the real one lacks, and can choose the wrong order."], "structure": {"cell": {"a": 7.608, "b": 4.649, "c": 10.012, "beta": 112.18}, "sites": [["Mn", "2e", 0.0444, 0.25, 0.4196], ["Pd", "2e", 0.1415, 0.25, 0.7081], ["Pd", "2e", 0.3334, 0.25, 0.3234], ["Pd", "2e", 0.5364, 0.25, 0.923], ["Pd", "2e", 0.7496, 0.25, 0.5138], ["Pd", "2e", 0.8425, 0.25, 0.8207], ["Pd", "2e", 0.9359, 0.25, 0.1333], ["In", "2e", 0.2151, 0.25, 0.0163], ["In", "2e", 0.4603, 0.25, 0.6203], ["In", "2e", 0.6407, 0.25, 0.2178]], "relaxed_in": "r²SCAN", "starting_structure": "a calculated one from the Alexandria database"}, "values": {"filled_shells": {"Mn 3d": {"electrons_per_atom": 5.4, "centre_eV": -3.47, "lower_mark_eV": -4.8, "upper_mark_eV": -1.7}, "Pd 4d": {"electrons_per_atom": 9.4, "centre_eV": -3.05, "lower_mark_eV": -4.7, "upper_mark_eV": -1.4}, "In 5s": {"electrons_per_atom": 1.1, "centre_eV": -6.5, "lower_mark_eV": -8.8, "upper_mark_eV": -1.7}, "In 5p": {"electrons_per_atom": 2.1, "centre_eV": -3.8, "lower_mark_eV": -7.1, "upper_mark_eV": -0.7}}, "states_at_the_fermi_level_per_eV_per_atom": 0.31, "mean_states_per_eV_per_atom_in_ranges_from_the_fermi_level": {"−1.5 to 0 eV": 0.56, "−0.3 to 0 eV": 0.34, "0 to 0.3 eV": 0.36, "0 to 1.5 eV": 0.37}, "shares_at_the_fermi_level_percent": {"Pd 4d": 41, "In 5p": 30, "In 5s": 7, "Mn 3d": 6, "the rest": 17}, "states_at_the_fermi_level_per_eV_per_atom_of_its_element": {"Mn 3d": 0.19, "Pd 4d": 0.22, "In 5s": 0.069, "In 5p": 0.31}}, "ground_state": {"method": "r²SCAN", "program": "our DFT code", "energy_above_hull_meV_per_atom": 50, "magnetic_order": "antiferromagnetic"}, "notes_on_the_results": {"notes": ["Within 1.5 eV of the Fermi level the density of states, per eV and atom and averaged over about 0.1 eV, is highest (1.39) at the lower end of that range. Within 1.5 eV of the Fermi level it is lowest (0.31) at the Fermi level."]}, "run_times": {"this_property": ["Our DFT code, r²SCAN single point with density of states (20 atoms, 160 k-points, 980-point k-mesh for the density of states, spin-polarised): 27 min on 16 vCPUs (Intel Xeon)."]}}